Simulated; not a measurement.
{"formula": "NdB2C2", "space_group": "P4/mbm", "property": "Seebeck coefficient against doping and temperature", "of": {"carriers": "holes"}, "method": {"name": "Boltzmann equation at a constant relaxation time, on r²SCAN's bands with spin–orbit coupling", "program": "VASP 6.6.1 and BoltzTraP2 26.3.1", "known_error": "In our tests on six undoped semimetals at 300 K, it had the wrong sign in four, and missed the measured coefficients by 9 to 177 μV/K. In later tests with our DFT code on ScAs and WSi₂, whose bands overlap by over 1 eV, it had the right signs, and missed their small coefficients by up to 7 μV/K. Our only test on a doped crystal whose bands overlap by over 0.1 eV in r²SCAN was Cu₃SbSe₄, which is really a semiconductor, and there it missed measured coefficients by up to 340 μV/K."}, "notes": ["The bands are VASP's, with its own PAW files, since our DFT code can't give spin–orbit coupling with the PAW files that we made to hold 4f in the core. So their gap without the coupling can differ from the ground state's.", "Each mass is that of one parabolic band with as many holes and the same conductivity or Seebeck coefficient. Those are of the holes alone, and count the undoped crystal's own among them.", "The values without an axis are for grains of all orientations side by side.", "While one sign of carrier conducts, the coefficient depends on how the relaxation time changes with energy, and not on its length. The second set of values has scattering in proportion to the density of states, which in doped crystals missed measurements by more, nearly always falling short, and sometimes had the wrong sign. Among undoped semimetals it had the measured sign in CoSi, NbP, NbAs, TaAs and ScAs, but on r²SCAN's bands not in Fe₂VAl.", "Doping only moves the Fermi level in the static crystal's bands, which is crude at 10²¹ per cm³. Phonon drag and polarons are left out, and whether the crystal can be so doped or so heated isn't calculated.", "The remaining notes are on the crystal's structure and ground state.", "Nd is calculated as trivalent, with its 4f electrons held in the core, so their moment and levels are left out. Its PAW file is pslibrary's, regenerated with an added f projector that was set by agreement with VASP."], "caution": "Some of these results are doubtful; see the notes after them.", "structure": {"cell": {"a": 5.379, "c": 3.835}, "sites": [["Nd", "2a", 0, 0, 0], ["B", "4h", 0.1378, 0.6378, 0.5], ["C", "4h", 0.3391, 0.8391, 0.5]], "relaxed_in": "r²SCAN", "starting_structure": "a measured one from the Crystallography Open Database"}, "values": {"seebeck_coefficient_microvolt_per_K": null}, "ground_state": {"method": "r²SCAN", "program": "our DFT code", "energy_above_hull_meV_per_atom": 0, "magnetic_order_without_4f_moments": "none"}, "notes_on_the_results": {"notes": ["The interpolation misses further points by about 17 meV, which is more than our check allows. So the figures are only a guide, and aren't counted as this crystal's values.", "The undoped crystal's own electrons and holes change the coefficient by 10 μV/K or more up to 10²¹ per cm³ at 300 K, up to 10²¹ at 600 K and up to 10²¹ at 900 K, and the second set's often at heavier doping and lower temperature too. Those values, of which some even have their sign reversed, hang on the overlap, and on giving electrons and holes the same relaxation time. r²SCAN can close a real gap.", "The bands have an overlap of 1.90 eV, against an overlap of 1.90 eV without spin–orbit coupling. A narrow gap or an overlap can change much with the method, and these results with it. The 4f electrons of Nd are held in the core. That leaves out their moments, which would scatter the carriers, and their levels, which may lie in the gap and trap them.", "Within 0.3 eV of their top, the valence bands have maxima at a point near k = (0.5, 0, 0.12) (4 valleys) and at a point near k = (0.5, 0.5, 0.25) (2 valleys, 0.01 eV lower). Here k is in the reciprocal axes of the conventional cell. Valleys with a barrier of under 15 meV between them count as one.", "BoltzTraP2 interpolated the bands from 773 k-points that symmetry leaves distinct, and misses further points in and around the overlap by about 17 meV.", "If the real crystal has a gap, even HSE06 may leave it too narrow or closed, since the structure was relaxed without one, which can move the bonds that set it.", "The undoped values hang on the overlap, and the coefficient above all on the assumption that electrons and holes have the same relaxation time.", "No doping that was calculated gives the coefficient the carriers' own sign, so they have no power factor."]}, "run_times": {"this_property": ["VASP, r²SCAN single point, 2 runs (10 atoms): 14 s (48 k-points, light settings) and 51 s (432 k-points) on 4 vCPUs (AMD EPYC).", "VASP, r²SCAN single point with band energies (10 atoms, 384 k-points, bands at 118 k-points): 2.2 min on 4 vCPUs (AMD EPYC).", "VASP, r²SCAN+SOC single point with band energies, 4 runs (10 atoms, 448 k-points): from 6.1 min (bands at 48 k-points) to 17 min (bands at 237 k-points) on 16 vCPUs, summing to 47 min.", "BoltzTraP2, band interpolation and Boltzmann transport (10 atoms, 18 bands, 773 irreducible k-points): 30 s on 4 vCPUs (Intel Xeon).", "BoltzTraP2, band interpolation and search for valleys (10 atoms, 18 bands, 773 irreducible k-points): 21 s on 4 vCPUs (Intel Xeon).", "Together these used 13 vCPU-hours."]}}